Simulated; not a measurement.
{"formula": "SrZn2Sb2", "space_group": "P-3m1", "property": "Bader charges", "method": {"name": "r²SCAN+rVV10, with Bader's analysis of the density", "program": "our DFT code", "known_error": "In our tests on over 100 crystals, our DFT code's and VASP's mean charges of an element differed by 0.01 e in the median, and by about 0.3 e at most, in perchlorates, where our DFT code's match a calculation with all the electrons."}, "notes": ["A Bader charge is not an oxidation state: in a salt it's usually smaller, and in an alloy it also counts how the atoms share the space.", "Our own script averages the atoms' charges, and gives any maximum of the density on a bond between two like atoms of a non-metal or metalloid to those atoms.", "Electrons between the atoms, as in an electride, count as an atom's unless the density has a maximum there.", "The values leave out spin–orbit coupling."], "caution": "The crystal's structure or ground state is in some doubt; see the notes after the results.", "structure": {"cell": {"a": 4.486, "c": 7.681}, "sites": [["Sr", "1a", 0, 0, 0], ["Zn", "2d", "1/3", "2/3", 0.3673], ["Sb", "2d", "1/3", "2/3", 0.7293]], "relaxed_in": "r²SCAN+rVV10", "starting_structure": "a measured one from the Crystallography Open Database"}, "values": {"mean_charges_e": {"Sr": 1.41, "Zn": 0.37, "Sb": -1.08}, "mean_basin_volumes_Å3": {"Sr": 20.3, "Zn": 17.9, "Sb": 38.9}}, "ground_state": {"method": "r²SCAN+rVV10", "program": "our DFT code", "energy_above_hull_meV_per_atom": 0, "magnetic_order": "none"}, "notes_on_the_results": {"notes": ["The remaining notes are on the crystal's structure and ground state.", "Learned potentials relaxed some other structures of this formula and put them higher, and DFT didn't calculate them, so one may still be lower.", "The ground state's bands, in r²SCAN+rVV10, touch or overlap only slightly, and that functional can close a real gap."]}, "run_times": {"this_property": ["Our DFT code, r²SCAN+rVV10 single point with Bader charges (5 atoms, 847 k-points): 17 s on 4 vCPUs (Intel Xeon)."]}}